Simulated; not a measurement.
{"formula": "Ba2SnS5", "space_group": "P2_1/c", "property": "Mössbauer parameters", "of": {"nucleus": "119Sn"}, "method": {"name": "r²SCAN+rVV10", "program": "dft", "known_error": "In our tests its isomer shifts missed 27 measured ones by 0.12 mm/s on average, and its splittings were typically a quarter off, and too large for tin(II)."}, "notes": ["The parameters are for atoms at rest. Velocities are for the γ ray of 23.87 keV. The splitting has the sign of eQVzz, for the excited level's tabulated quadrupole moment Q of −132 mb (Stone, IAEA, INDC(NDS)-0833, 2021).", "The isomer shift is against CaSnO₃ or SnO₂, from the density at the nucleus by a straight line that is fitted to the measured shifts of 27 sites. How well it ranks similar crystals hasn't been tested.", "Spin–orbit coupling is left out, which can move the gradients at and beside Sn. In our tests it moved some heavy elements' by next to nothing, and Bi's in Bi₂Se₃ by over half.", "The remaining notes are on the crystal's structure and ground state.", "The gap in r²SCAN+rVV10 is typically 20 to 30% too narrow, by our tests."], "structure": {"cell": {"a": 9.061, "b": 8.455, "c": 12.246, "beta": 113.5}, "sites": [["Ba", "4e", 0.0344, 0.1331, 0.348], ["Ba", "4e", 0.4155, 0.136, 0.1744], ["Sn", "4e", 0.3398, 0.7082, 0.985], ["S", "4e", 0.0506, 0.2502, 0.1018], ["S", "4e", 0.133, 0.5802, 0.4405], ["S", "4e", 0.2694, 0.627, 0.784], ["S", "4e", 0.2838, 0.5107, 0.101], ["S", "4e", 0.4038, 0.1765, 0.9047]], "relaxed_in": "r²SCAN+rVV10", "starting_structure": "a guess, made by putting other elements into another crystal's structure, and relaxing or resizing it with learned potentials"}, "values": {"sites": {"Sn": {"isomer_shift_mm_per_s": 1.35, "quadrupole_splitting_mm_per_s": -0.94, "Vzz_1e21_V_per_m2": 11.2, "asymmetry": 0.18, "Vzz_axis": "at 82° to its shortest bond (to S)"}}}, "ground_state": {"method": "r²SCAN+rVV10", "program": "dft", "energy_above_hull_meV_per_atom": 0, "magnetic_order": "none"}, "notes_on_the_results": {"notes": ["By Löwdin's projections, Sn's valence shell holds 1.14 s and 2.00 p electrons, of which the p orbital along the axis of Vzz holds 0.63 electrons, and the two across it 0.69 each on average. These counts move charge from anions to cations, so they compare only between sites with like neighbours, and to about 0.03 electron. In our tests an imbalance of under 0.2 electron followed the gradient poorly. In a few test crystals an s electron was worth about +3.6 mm/s of shift, and a p electron −0.4."]}, "run_times": {"this_property": ["r²SCAN+rVV10 single point with electric field gradients (32 atoms, 48 k-points): 28 s on 16 vCPUs (AMD EPYC).", "r²SCAN+rVV10 single point (32 atoms, 48 k-points): 32 s on 16 vCPUs (AMD EPYC).", "Together these used 16 vCPU-minutes."]}}